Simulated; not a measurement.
{"formula": "Ta5NbC4", "space_group": "C2/m", "property": "optical response and colour of a metal", "method": {"name": "r²SCAN", "program": "dft", "known_error": "In our tests on 21 metals, its reflectance near 633 nm missed the measured one by 4 percentage points in the median, but by 19 to 28 in copper, TiN and AuAl₂, and in an earlier test by 38 in VN."}, "notes": ["The spectrum is that of independent particles, without local fields or spin–orbit coupling. The free electrons' damping isn't calculated, but taken as 0.1 eV. The transitions between bands are smeared by 0.1 eV, and their lifetimes, which would smooth peaks and dips, are left out.", "A reflectance is a flat surface's at normal incidence, and the colour is that of its mirror reflection in daylight. They and ε are means over polarisations. The film is free-standing and has that mean ε, and the sunlight is AM1.5G. The sphere is far smaller than the wavelength, and a value for a range is a mean over photon energy.", "The lowest plasmon is taken as the first energy at which ε₁ rises through zero with an ε₂ under 2, or under 5 if that zero is sharp. The strongest peak of energy loss can lie far higher. Over 8 eV ε₁ often grazes zero, so the plasmon can be many eV wide, and another zero could have counted. Its energy hasn't been tested against measurement."], "values": {"unscreened_plasma_energy_of_free_electrons_eV": 3.38, "least_unscreened_plasma_energy_over_polarisations_eV": 2.52, "polarisation_of_plasmon_and_onset": "in the direction in which the crystal conducts best", "lowest_plasmon_eV": 23.12, "interband_onset_eV": null, "reflectance_percent": {"450 nm": 47, "550 nm": 51, "633 nm": 53, "650 nm": 54}, "permittivity_at_633_nm": {"ε1": 3.8, "ε2": 23}, "interband_ε2": {"0.5 eV": 50, "0.75 eV": 41, "1 eV": 30, "1.25 eV": 27, "1.5 eV": 27, "2 eV": 22, "3 eV": 17, "5 eV": 11}, "colour_CIELAB": {"L*": 77, "a*": -1, "b*": 3, "C*": 3}, "sunlight_absorbed_by_an_opaque_piece_percent": 45, "daylight_through_a_10_nm_film_percent": 21, "width_of_hyperbolic_range_eV": 0.0, "absorption_of_a_small_sphere_in_water_um2_per_um3": {"400 to 700 nm": 12, "700 to 1350 nm": 4.4}, "mean_interband_ε2_from_800_to_2500_nm": 34}, "structure": {"cell": {"a": 13.637, "b": 3.111, "c": 6.247, "beta": 103.75}, "sites": [["Ta", "2a", 0, 0, 0], ["Ta", "4i", 0.3328, 0, 0.1714], ["Ta", "4i", 0.3345, 0, 0.6571], ["Nb", "2c", 0, 0, 0.5], ["C", "4i", 0.1673, 0, 0.5853], ["C", "4i", 0.4967, 0, 0.245]], "relaxed_in": "r²SCAN", "starting_structure": "a calculated one from the Alexandria database"}, "ground_state": {"method": "r²SCAN", "program": "dft", "energy_above_hull_meV_per_atom": 85, "magnetic_order": "none"}, "notes_on_the_results": {"notes": ["The free electrons' plasma energy is 3.38 eV (3.8 along b, 3.7 at 4° from c and 2.5 nearly perpendicular to the bc plane). The plasmon is given for light polarised in the direction in which the crystal conducts best. That polarisation's ε₁ first rises through zero at 1.18 eV, but with an ε₂ of 26 that is too damped to count as a plasmon. The lowest zero that is sharp, or has little loss, is the plasmon at 23.12 eV.", "For light polarised in the direction in which the crystal conducts best, the ε₂ of the transitions between bands is already over 1 at 0.3 eV, the lowest energy that is looked at, so no onset is given. A clear window, in which it stays under 1 just above the plasmon, is looked for only where the plasmon lies under 5 eV.", "The absorption of a small sphere of it in water has no strong, clear peak between 0.5 and 5 eV, but rises to 41 μm² per μm³ by 5 eV. The sphere's plasmon needs ε₁ near −3.5 and a small ε₂.", "From 5.00 eV to 6.65 eV, ε₁ is negative for one polarisation and positive for another, and that is the widest of several such stretches. But to count as hyperbolic it has to be larger in size than ε₂ in both, and no such range is 0.05 eV wide. Within that stretch it comes nearest at 6.33 eV, where ε is −0.98 + 7.9i along b and 1.0 + 8.5i at 24° from c."]}, "run_times": {"this_property": ["r²SCAN single point with independent-particle optics (10 atoms, 525 k-points, 72 empty bands): 8.6 min on 16 vCPUs (AMD EPYC)."]}}